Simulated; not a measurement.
{"formula": "Rb2TlNp2O7", "space_group": "C2", "property": "relaxed structure and formation energy", "method": {"name": "r²SCAN", "program": "dft", "known_error": "On compounds of Pa to Cm in our tests, with or without rVV10, it missed over 50 measured formation enthalpies by 0.07 to 0.08 eV per atom and 147 volumes by 2.2% on average."}, "notes": ["A learned potential took the relaxation's first steps, and DFT finished it. No distortion of lower symmetry was looked for, except any that an order of spins or orbitals brings, so the crystal may be unstable against one.", "In our tests the cohesive energies of Th to Cm missed by up to 1 eV per atom.", "Without spin–orbit coupling, which lowers free atoms of Tl, Pb, Bi and Po, the cohesive energy is too high.", "A label such as Rb1 counts that element's sites, in the structure's order.", "The formation energy is relative to bcc Rb, hcp Tl, α-Np and O₂ molecules.", "A partly filled 5f shell has several states in r²SCAN, and a calculation can end in one that is up to 0.1 eV per atom above the lowest, with another gap and another ranking of the magnetic orders. An order of the 5f electrons can distort a crystal far more here than it really does: in our tests it strained a cubic one by 3.5%.", "The moments on neptunium are the spins alone, without the orbital moment, which opposes the spin and is usually as large or larger. The real moments on neptunium, and their order, may be quite different, or they may vanish.", "Neptunium has no stable isotope, so this crystal is radioactive.", "r²SCAN can choose the wrong magnetic order, or give one to a crystal that really has none."], "values": {"formation_energy_eV_per_atom": -2.627, "cohesive_energy_eV_per_atom": 5.31, "band_gap_eV": 1.02, "gap_is_direct": false, "least_direct_gap_eV": 1.21, "density_g_per_cm3": 7.52, "volume_Å3_per_atom": 17.69, "magnetic_order": "antiferromagnetic", "kind_of_order_is_decided_in_this_method": true, "net_moment_μB_per_formula_unit": 0.0, "dimensions_of_bonding": 3, "is_polar": false, "nearest_neighbours_Å": {"Np–O": 1.91, "Rb–O": 2.86, "Tl–O": 3.04}, "neighbours": {"Rb1 and Rb2": "9 O at 2.86 to 3.09 Å", "Tl": "12 O at 3.04 to 3.08 Å [TlO₁₂ cuboctahedron]", "Np1": "6 O at 1.96 to 2.29 Å [NpO₆ octahedron, uneven bonds]", "Np2": "6 O (2 at 1.91 to 2.01 and 4 at 2.26 to 2.27 Å, the nearest two 180° apart) [NpO₆ octahedron, uneven bonds]", "O1 and O2": "1 Np at 1.91 to 1.96 Å and 5 Rb at 2.86 to 3.09 Å", "O3, O4, O5 and O6": "2 Np at 2.06 to 2.27 Å (180° apart), 2 Rb at 3.04 to 3.06 Å and 2 Tl at 3.04 to 3.06 Å", "O7": "2 Np at 2.01 and 2.29 Å (179° apart) and 4 Tl (1 at 3.05, 1 at 3.06 and 2 at 3.08 Å)"}, "shortest_distances_of_other_pairs_Å": {"Rb–Np": 3.72, "Tl–Np": 3.72}}, "structure": {"cell": {"a": 22.577, "b": 6.13, "c": 6.134, "beta": 90.14}, "sites": [["Rb", "4c", 0.0598, 0, 0.2499], ["Rb", "4c", 0.0597, 0.4997, 0.7504], ["Tl", "4c", 0.25, 0.4987, 0.7495], ["Np", "4c", 0.1538, 0.4992, 0.2505], ["Np", "4c", 0.156, 0.9991, 0.7505], ["O", "4c", 0.0669, 0.5011, 0.2508], ["O", "4c", 0.0715, 0.002, 0.7522], ["O", "4c", 0.1546, 0.2597, 0.0117], ["O", "4c", 0.1548, 0.2608, 0.4884], ["O", "4c", 0.1551, 0.7376, 0.0127], ["O", "4c", 0.1552, 0.7389, 0.4897], ["O", "4c", 0.2449, 0.9962, 0.7488]], "relaxed_in": "r²SCAN", "before_relaxation": {"source": "a calculated one from the Alexandria database", "space_group": "I4/mmm", "cell": {"a": 4.337, "c": 22.878}, "sites": [["Rb", "4e", 0, 0, 0.1905], ["Tl", "2a", 0, 0, 0], ["Np", "4e", 0, 0, 0.406], ["O", "2b", 0, 0, 0.5], ["O", "4e", 0, 0, 0.3205], ["O", "8g", 0, 0.5, 0.0947]]}}, "notes_on_the_results": {"notes": ["The crystal's structure is within 0.1 Å of space group Cmcm.", "The crystal's relaxation began in space group I4/mmm with 12 atoms in the primitive cell, and didn't keep that symmetry.", "Through its 12 O, Tl shares faces with 4 Tl and 8 Np, and corners with 4 Tl. Through its 6 O, each Np shares faces with 4 Tl, and corners with 5 Np (Np–O–Np 179 to 180°). That count leaves out Rb.", "No energy above the hull was calculated in this method.", "The band gap is indirect, from the zone-boundary point k = (0.5, 0.5, −0.5) to Γ. The least direct gap lies at the zone-boundary point k = (0.5, 0.5, −0.5). r²SCAN puts the filled 5f levels of neptunium too high and the empty ones too low, so the real gap may be much wider than r²SCAN's, as it was by 1.5 to 2 eV in our tests of three dioxides. The calculation leaves out spin–orbit coupling, which may narrow its gap. In our tests on 202 insulators with thallium, it took 0.15 eV off the gap in the median, and up to 1.0. Here k is in the reciprocal axes of the conventional cell.", "The f electrons can settle in several states here, and a plain start needn't reach the lowest. So after a first relaxation and search of the magnetic orders, the DFT code searched for it, on coarse settings and with no symmetry imposed. The r²SCAN structure and order were then found again, starting from that search's orbitals, which may have less symmetry than the structure that is given. A lower state may still exist, as in a larger cell. Each search of the orbitals was also tried with a negligible U, of 10⁻⁶ eV, which can change where it ends. The crystal isn't compared with competing phases, since their orbitals weren't searched in that way. The ground state wasn't run with spin–orbit coupling, since such a run can't be started from chosen orbitals here."]}, "run_times": {"relaxation_and_ground_state": ["The learned potential PET-OMat, first guess at the structure, which DFT may not use (12 atoms): 8 s on 4 vCPUs (AMD EPYC).", "r²SCAN single point, 39 runs: from 25 s (12 atoms, 100 k-points, light settings) to 12 min (48 atoms, 12 k-points, spin-polarised, light settings) on 4 vCPUs (Intel Xeon), summing to 3.1 h.", "r²SCAN single point, 20 runs (spin-polarised): from 20 s (24 atoms, 100 k-points, light settings) to 7.7 min (24 atoms, 48 k-points) on 16 vCPUs (Intel Xeon), summing to 33 min.", "r²SCAN relaxation, 13 runs (spin-polarised): from 63 s (12 atoms, 243 k-points, 7 steps) to 31 min (24 atoms, 50 k-points, 14 steps) on 16 vCPUs (Intel Xeon), summing to 89 min.", "r²SCAN relaxation (24 atoms, 24 k-points, spin-polarised, 21 steps): 56 min on 4 vCPUs (Intel Xeon).", "r²SCAN search for the lowest filling of the orbitals, 6 runs (24 atoms, 9 k-points, spin-polarised, light settings): 2.1 to 9.1 min each on 4 vCPUs (Intel Xeon), summing to 36 min.", "r²SCAN single point, with its SCF unconverged (24 atoms, 48 k-points, spin-polarised): 38 min on 4 vCPUs (Intel Xeon).", "r²SCAN single point with band energies, 2 runs (24 atoms, 96 k-points, spin-polarised): 5.4 min (bands at 60 k-points) and 8.3 min (bands at 107 k-points) on 16 vCPUs (Intel Xeon).", "Together these used 57 vCPU-hours."]}}